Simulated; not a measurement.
{"material": "ScRu on In₂AsP(001)", "family": "metallic compounds on III–V and II–VI semiconductors", "design": {"semiconductor": "In2AsP", "face": "(001)", "contact": "ScRu"}, "name": "ScRu on In₂AsP(001)", "semiconductor": "In2AsP", "semiconductor_face": "(001)", "contact": "ScRu", "contact_structure": "relaxed from COD 1523180", "contact_space_group": "Pm-3m", "spin": "none, so any magnetic order is left out", "terminating_element": null, "segregated_element": null, "method": "Periodic cells of alternating semiconductor and contact, each with two interfaces and its own orientation of the contact, which takes the strain. The learned potential PET-MAD chose each cell's endings and arrangement. Our DFT code then relaxed all but the semiconductor's middle in r²SCAN (PAW, 480 eV). A barrier joins r²SCAN's Fermi level to the bulk's HSE06 band edges through the electrostatic potential in that middle, with spin–orbit coupling in the valence edge. It and the interface energy are means of the cell's two interfaces. The interface energy is against the bulk semiconductor and the strained contact, whose strain energy is the learned potential's, at the chemical potentials given, which are in the middle of any range that is left free, and against the pure element for any added atoms. That with no reservoir has each cell at the potentials that favour it least, of those that the two crystals allow with the difference between the two mixed elements held as given. A relaxation has settled once its forces are under 0.12 eV/Å and the next step promises under 0.03 eV, or once they are under 0.35 eV/Å and two steps have gained under 0.03 eV.", "check_against_measurements": {"summary": "This method failed its comparison with measurements on such contacts. Against 47 published barriers of cleanly laid contacts on III–V crystals, nearly all pure metals and two on an antimony-covered face, it was 0.30 eV off (root mean square), and 0.19 eV too low on average. The difference between two contacts on one crystal was 0.22 eV off, which is worse than the 0.17 eV of predicting none, though the difference between two semiconductors under one metal did beat that. These compounds, the ordered alloys and interface energies are unchecked. So these values are this method's, and aren't known to be a real contact's.", "properties": {}}, "notes": ["arsenic's chemical potential is against its layers as r²SCAN relaxed them, which lie much further apart than in grey arsenic", "every interface is clean and at 0 K; the search lets the outer 3 to 4 Å of each crystal mix, which for a reactive metal can take up most or all of the contact, as that may be only 11 Å thick", "the search is short and can miss the lowest arrangement, and the barriers have no image lowering or band bending", "the k-mesh is shifted to leave out the zone's centre, so states at a band's very edge aren't sampled; a negative barrier means that the Fermi level lies in the band, and its size is rough", "VASP supplied the band edges' small steps from the k-mesh to the true extrema, and the spin–orbit shift", "the two mixed elements' chemical potentials differ as the energies of formation of InAs and InP do, or as nearly as the contact allows", "In₂AsP is an ordered crystal, which stands for the alloy with equal parts"], "caution": "Some of these results are doubtful; see the notes after them.", "electron_barrier_eV": -0.24, "hole_barrier_eV": 0.99, "hse06_band_gap_eV": 0.75, "interface_energy_J_per_m2": -0.83, "interface_energy_with_no_reservoir_J_per_m2": -0.15, "values_are": "means over the cells", "cells_without_a_result": 0, "barrier_standard_error_eV": 0.08, "barrier_standard_error_is": "from the difference between a cell's two interfaces", "chemical_potentials_against_the_elements_eV": {"In": -0.37, "As": -0.39, "P": -0.37, "Sc": -0.58, "Ru": -0.58}, "cells": [{"contact_face": "(100)", "contact_strains_percent": [-0.8, -0.9], "area_angstrom2": 90.2, "formula": "As25In45P25Ru36Sc47", "electron_barrier_eV": -0.46, "hole_barrier_eV": 1.21, "interface_energy_J_per_m2": -0.65, "rough_electron_barriers_at_the_semiconductors_upper_and_lower_faces_from_the_field_in_its_middle_eV": [-0.37, -0.54], "k_mesh": [4, 4, 1], "largest_force_eV_per_angstrom": 0.075, "relaxation_settled": true, "thickest_mixed_layer_angstrom": 3.5, "contact_atoms": 83, "contact_atoms_over_3.6_angstrom_from_the_semiconductors": 47, "structure_from_the_learned_potential": {"lattice_angstrom": [[-8.495, 4.248, 0.0], [-4.247, -8.496, 0.0], [0.109, 1.964, 43.393]], "species": ["Sc", "Sc", "Sc", "Sc", "Sc", "Sc", "Sc", "Sc", "Sc", "Ru", "Ru", "Ru", "Ru", "Ru", "Ru", "Ru", "Ru", "Ru", "Sc", "Sc", "Sc", "Sc", "Sc", "Sc", "Sc", "Sc", "Sc", "P", "P", "P", "P", "P", "In", "In", "Sc", "Sc", "In", "In", "In", "As", "As", "As", "As", "As", "In", "In", "In", "In", "In", "P", "P", "P", "P", "P", "In", "In", "In", "In", "In", "As", "As", "As", "As", "As", "In", "In", "In", "In", "In", "P", "P", "P", "P", "P", "In", "In", "In", "In", "In", "As", "As", "As", "As", "As", "In", "In", "In", "In", "In", "P", "P", "P", "P", "P", "In", "In", "In", "In", "In", "As", "As", "As", "As", "As", "In", "In", "In", "In", "In", "P", "P", "P", "P", "P", "In", "In", "In", "Sc", "In", "In", "Sc", "As", "As", "As", "Sc", "Sc", "Sc", "Sc", "Sc", "Sc", "Sc", "As", "As", "Ru", "Ru", "Ru", "Ru", "Ru", "Ru", "Ru", "Ru", "Ru", "Sc", "Sc", "Sc", "Sc", "Sc", "Sc", "Sc", "Sc", "Sc", "Ru", "Ru", "Ru", "Ru", "Ru", "Ru", "Ru", "Ru", "Ru", "Sc", "Sc", "Sc", "Sc", "Sc", "Sc", "Sc", "Sc", "Sc", "Ru", "Ru", "Ru", "Ru", "Ru", "Ru", "Ru", "Ru", "Ru"], "cartesian_positions_angstrom": [[-1.854, -1.486, -18.57], [-7.506, -5.698, -18.548], [-4.687, -0.06, -18.542], [-8.941, -1.489, -18.483], [-7.536, 1.346, -18.487], [-4.67, -7.136, -18.469], [-6.1, -2.887, -18.468], [-10.366, -4.306, -18.462], [-3.27, -4.321, -18.456], [-2.575, 0.681, -16.924], [-5.431, 2.063, -16.909], [-8.246, -3.578, -16.83], [-9.633, 0.622, -16.836], [-4.019, -2.18, -16.839], [-6.786, -0.743, -16.821], [-8.209, 3.444, -16.767], [-5.372, -4.977, -16.738], [-11.057, -2.223, -16.71], [-1.917, -1.455, -15.546], [-7.59, -5.67, -15.449], [-4.63, 0.076, -15.368], [-8.874, -1.502, -15.291], [-4.742, -7.191, -15.29], [-6.116, -2.757, -15.262], [-3.213, -4.268, -15.244], [-7.538, 1.233, -15.238], [-10.355, -4.466, -15.223], [-10.981, -2.215, -14.138], [-5.514, -5.005, -14.143], [-8.449, 3.296, -13.944], [-3.877, -1.998, -13.78], [-4.855, 1.942, -13.398], [-8.619, -3.363, -12.694], [-8.223, -0.361, -12.498], [-1.679, -2.092, -12.371], [-6.748, -6.267, -12.29], [-3.951, -7.681, -11.994], [-4.556, -0.223, -11.955], [-4.205, -4.721, -11.823], [-2.165, -0.021, -10.612], [-10.41, 0.051, -10.617], [-6.564, -4.24, -10.585], [-10.357, -4.16, -10.611], [-6.59, -0.071, -10.405], [-6.362, 2.197, -9.008], [-10.585, -2.152, -8.954], [-6.373, -6.305, -8.892], [-6.387, -2.173, -8.895], [-2.137, -2.14, -8.895], [-8.495, -6.372, -7.501], [-8.495, -2.124, -7.501], [-4.247, -6.372, -7.501], [-4.247, -2.124, -7.501], [-8.495, 2.124, -7.501], [-8.495, -4.248, -6.048], [-8.495, 0.0, -6.048], [-4.247, -4.248, -6.048], [-4.247, 0.0, -6.048], [0.0, 0.0, -6.048], [-10.618, -4.248, -4.501], [-10.618, 0.0, -4.501], [-6.371, -4.248, -4.501], [-6.371, 0.0, -4.501], [-2.124, 0.0, -4.501], [-6.371, 2.124, -2.952], [-10.618, -2.124, -2.952], [-6.371, -6.372, -2.952], [-6.371, -2.124, -2.952], [-2.124, -2.124, -2.952], [-8.495, -6.372, -1.5], [-8.495, -2.124, -1.5], [-4.247, -6.372, -1.5], [-4.247, -2.124, -1.5], [-8.495, 2.124, -1.5], [-8.495, -4.248, -0.047], [-8.495, 0.0, -0.047], [-4.247, -4.248, -0.047], [-4.247, 0.0, -0.047], [0.0, 0.0, -0.047], [-10.618, -4.248, 1.5], [-10.618, 0.0, 1.5], [-6.371, -4.248, 1.5], [-6.371, 0.0, 1.5], [-2.124, 0.0, 1.5], [-6.371, 2.124, 3.048], [-10.618, -2.124, 3.048], [-6.371, -6.372, 3.048], [-6.371, -2.124, 3.048], [-2.124, -2.124, 3.048], [-8.495, -6.372, 4.501], [-8.495, -2.124, 4.501], [-4.247, -6.372, 4.501], [-4.247, -2.124, 4.501], [-8.495, 2.124, 4.501], [-8.495, -4.248, 5.954], [-8.495, 0.0, 5.954], [-4.247, -4.248, 5.954], [-4.247, 0.0, 5.954], [0.0, 0.0, 5.954], [-10.618, -4.248, 7.501], [-10.618, 0.0, 7.501], [-6.371, -4.248, 7.501], [-6.371, 0.0, 7.501], [-2.124, 0.0, 7.501], [-6.447, 2.113, 8.963], [-10.691, -2.142, 9.019], [-6.32, -6.38, 9.049], [-6.317, -2.106, 9.045], [-2.146, -2.1, 9.072], [-8.524, -2.045, 10.422], [-4.233, -6.588, 10.549], [-4.33, 2.027, 10.509], [-8.484, 2.058, 10.594], [-4.246, -1.958, 10.658], [-3.99, -4.332, 11.65], [-8.257, -4.206, 11.674], [-8.495, -0.123, 12.135], [-6.387, 2.044, 12.25], [-0.539, -0.112, 12.371], [-3.474, 0.183, 12.347], [-5.896, -1.467, 13.008], [-6.112, -4.126, 13.132], [-2.303, -4.382, 13.743], [-9.667, -4.582, 13.929], [-4.539, 1.631, 15.26], [-7.665, 3.426, 15.274], [-3.099, -2.157, 15.271], [-8.593, 0.435, 15.273], [-4.659, -5.214, 15.291], [-10.247, -2.329, 15.382], [-7.4, -3.787, 15.428], [-5.959, -0.962, 15.681], [-1.754, 0.521, 15.746], [-2.44, -4.431, 16.736], [-9.56, -4.526, 16.784], [-6.658, 1.158, 16.823], [-8.068, -1.637, 16.826], [-5.25, -3.032, 16.837], [-3.898, -7.287, 16.844], [-1.06, -1.616, 16.845], [-6.696, -5.926, 16.88], [-3.856, -0.241, 16.925], [-8.812, 0.462, 18.487], [-3.138, -2.381, 18.501], [-7.403, 3.331, 18.495], [-4.589, 1.915, 18.498], [-4.546, -5.184, 18.507], [-10.232, -2.344, 18.517], [-7.419, -3.762, 18.538], [-5.992, -0.95, 18.592], [-1.727, 0.493, 18.628], [-6.7, -5.869, 20.097], [-5.269, -3.075, 20.108], [-3.868, -0.231, 20.117], [-3.846, -7.296, 20.115], [-2.442, -4.472, 20.094], [-1.024, -1.662, 20.092], [-9.539, -4.473, 20.084], [-8.124, -1.643, 20.1], [-6.704, 1.199, 20.084], [-4.572, -5.177, 21.718], [-3.154, -2.352, 21.714], [-1.742, 0.483, 21.716], [-10.237, -2.346, 21.72], [-8.821, 0.481, 21.706], [-7.408, 3.313, 21.704], [-7.406, -3.76, 21.703], [-5.992, -0.934, 21.729], [-4.578, 1.903, 21.688], [-6.696, -5.879, 23.3], [-5.27, -3.05, 23.348], [-3.876, -0.233, 23.318], [-3.86, -7.303, 23.337], [-2.455, -4.474, 23.346], [-1.039, -1.655, 23.321], [-9.54, -4.468, 23.298], [-8.119, -1.633, 23.326], [-6.703, 1.193, 23.315]]}, "structure_relaxed_in_r2scan": {"lattice_angstrom": [[-8.495, 4.248, 0.0], [-4.247, -8.496, 0.0], [0.108, 1.962, 43.381]], "species": ["Sc", "Sc", "Sc", "Sc", "Sc", "Sc", "Sc", "Sc", "Sc", "Ru", "Ru", "Ru", "Ru", "Ru", "Ru", "Ru", "Ru", "Ru", "Sc", "Sc", "Sc", "Sc", "Sc", "Sc", "Sc", "Sc", "Sc", "P", "P", "P", "P", "P", "In", "In", "Sc", "Sc", "In", "In", "In", "As", "As", "As", "As", "As", "In", "In", "In", "In", "In", "P", "P", "P", "P", "P", "In", "In", "In", "In", "In", "As", "As", "As", "As", "As", "In", "In", "In", "In", "In", "P", "P", "P", "P", "P", "In", "In", "In", "In", "In", "As", "As", "As", "As", "As", "In", "In", "In", "In", "In", "P", "P", "P", "P", "P", "In", "In", "In", "In", "In", "As", "As", "As", "As", "As", "In", "In", "In", "In", "In", "P", "P", "P", "P", "P", "In", "In", "In", "Sc", "In", "In", "Sc", "As", "As", "As", "Sc", "Sc", "Sc", "Sc", "Sc", "Sc", "Sc", "As", "As", "Ru", "Ru", "Ru", "Ru", "Ru", "Ru", "Ru", "Ru", "Ru", "Sc", "Sc", "Sc", "Sc", "Sc", "Sc", "Sc", "Sc", "Sc", "Ru", "Ru", "Ru", "Ru", "Ru", "Ru", "Ru", "Ru", "Ru", "Sc", "Sc", "Sc", "Sc", "Sc", "Sc", "Sc", "Sc", "Sc", "Ru", "Ru", "Ru", "Ru", "Ru", "Ru", "Ru", "Ru", "Ru"], "cartesian_positions_angstrom": [[-1.849, -1.483, -18.541], [-7.512, -5.698, -18.527], [-4.696, -0.047, -18.517], [-8.944, -1.485, -18.461], [-7.524, 1.342, -18.45], [-4.676, -7.13, -18.462], [-6.104, -2.883, -18.453], [-10.362, -4.311, -18.433], [-3.26, -4.329, -18.462], [-2.588, 0.667, -16.929], [-5.436, 2.052, -16.859], [-8.245, -3.572, -16.826], [-9.629, 0.627, -16.836], [-4.025, -2.177, -16.871], [-6.793, -0.75, -16.799], [-8.224, 3.443, -16.761], [-5.395, -4.974, -16.761], [-11.045, -2.209, -16.736], [-1.945, -1.47, -15.532], [-7.607, -5.69, -15.451], [-4.624, 0.03, -15.344], [-8.886, -1.478, -15.305], [-4.748, -7.19, -15.344], [-6.138, -2.771, -15.253], [-3.222, -4.277, -15.292], [-7.555, 1.234, -15.193], [-10.368, -4.417, -15.208], [-10.975, -2.163, -14.059], [-5.526, -5.046, -14.165], [-8.481, 3.321, -13.94], [-3.873, -2.054, -13.701], [-4.879, 1.926, -13.434], [-8.527, -3.331, -12.776], [-8.257, -0.358, -12.508], [-1.639, -2.116, -12.377], [-6.768, -6.234, -12.289], [-3.926, -7.629, -12.021], [-4.551, -0.207, -11.958], [-4.168, -4.635, -11.895], [-2.176, -0.014, -10.612], [-10.394, 0.024, -10.582], [-6.534, -4.23, -10.569], [-10.316, -4.173, -10.656], [-6.607, -0.057, -10.411], [-6.358, 2.209, -9.049], [-10.586, -2.184, -8.987], [-6.378, -6.316, -8.918], [-6.383, -2.158, -8.92], [-2.137, -2.151, -8.922], [-8.495, -6.372, -7.501], [-8.495, -2.124, -7.501], [-4.247, -6.372, -7.501], [-4.247, -2.124, -7.501], [-8.495, 2.124, -7.501], [-8.495, -4.248, -6.048], [-8.495, 0.0, -6.048], [-4.247, -4.248, -6.048], [-4.247, 0.0, -6.048], [0.0, 0.0, -6.048], [-10.618, -4.248, -4.501], [-10.618, 0.0, -4.501], [-6.371, -4.248, -4.501], [-6.371, 0.0, -4.501], [-2.124, 0.0, -4.501], [-6.371, 2.124, -2.952], [-10.618, -2.124, -2.952], [-6.371, -6.372, -2.952], [-6.371, -2.124, -2.952], [-2.124, -2.124, -2.952], [-8.495, -6.372, -1.5], [-8.495, -2.124, -1.5], [-4.247, -6.372, -1.5], [-4.247, -2.124, -1.5], [-8.495, 2.124, -1.5], [-8.495, -4.248, -0.047], [-8.495, 0.0, -0.047], [-4.247, -4.248, -0.047], [-4.247, 0.0, -0.047], [0.0, 0.0, -0.047], [-10.618, -4.248, 1.5], [-10.618, 0.0, 1.5], [-6.371, -4.248, 1.5], [-6.371, 0.0, 1.5], [-2.124, 0.0, 1.5], [-6.371, 2.124, 3.048], [-10.618, -2.124, 3.048], [-6.371, -6.372, 3.048], [-6.371, -2.124, 3.048], [-2.124, -2.124, 3.048], [-8.495, -6.372, 4.501], [-8.495, -2.124, 4.501], [-4.247, -6.372, 4.501], [-4.247, -2.124, 4.501], [-8.495, 2.124, 4.501], [-8.495, -4.248, 5.954], [-8.495, 0.0, 5.954], [-4.247, -4.248, 5.954], [-4.247, 0.0, 5.954], [0.0, 0.0, 5.954], [-10.618, -4.248, 7.501], [-10.618, 0.0, 7.501], [-6.371, -4.248, 7.501], [-6.371, 0.0, 7.501], [-2.124, 0.0, 7.501], [-6.445, 2.113, 8.989], [-10.704, -2.142, 9.041], [-6.319, -6.377, 9.081], [-6.326, -2.108, 9.074], [-2.133, -2.099, 9.088], [-8.541, -2.062, 10.43], [-4.238, -6.586, 10.57], [-4.316, 2.038, 10.514], [-8.49, 2.072, 10.573], [-4.235, -1.961, 10.622], [-3.979, -4.31, 11.656], [-8.251, -4.206, 11.724], [-8.49, -0.12, 12.142], [-6.429, 2.087, 12.296], [-0.528, -0.167, 12.416], [-3.472, 0.183, 12.31], [-5.897, -1.431, 13.057], [-6.09, -4.118, 13.13], [-2.302, -4.354, 13.748], [-9.646, -4.608, 13.983], [-4.532, 1.62, 15.246], [-7.68, 3.438, 15.273], [-3.068, -2.13, 15.265], [-8.575, 0.442, 15.259], [-4.679, -5.246, 15.289], [-10.242, -2.315, 15.373], [-7.391, -3.754, 15.414], [-5.94, -0.954, 15.705], [-1.775, 0.517, 15.761], [-2.437, -4.437, 16.737], [-9.551, -4.502, 16.794], [-6.66, 1.191, 16.805], [-8.072, -1.626, 16.826], [-5.243, -3.041, 16.831], [-3.908, -7.284, 16.841], [-1.06, -1.626, 16.852], [-6.704, -5.917, 16.879], [-3.846, -0.243, 16.939], [-8.806, 0.47, 18.479], [-3.136, -2.396, 18.496], [-7.398, 3.328, 18.492], [-4.586, 1.926, 18.498], [-4.551, -5.181, 18.5], [-10.231, -2.339, 18.503], [-7.414, -3.762, 18.531], [-5.987, -0.945, 18.58], [-1.731, 0.485, 18.621], [-6.693, -5.874, 20.103], [-5.272, -3.074, 20.114], [-3.866, -0.236, 20.108], [-3.848, -7.3, 20.114], [-2.437, -4.481, 20.096], [-1.026, -1.663, 20.101], [-9.54, -4.465, 20.087], [-8.118, -1.641, 20.106], [-6.698, 1.196, 20.087], [-4.56, -5.181, 21.717], [-3.158, -2.362, 21.709], [-1.738, 0.481, 21.716], [-10.241, -2.348, 21.728], [-8.827, 0.476, 21.711], [-7.402, 3.309, 21.711], [-7.402, -3.76, 21.705], [-5.984, -0.931, 21.728], [-4.572, 1.901, 21.688], [-6.693, -5.884, 23.283], [-5.275, -3.05, 23.336], [-3.869, -0.226, 23.312], [-3.86, -7.312, 23.34], [-2.447, -4.481, 23.343], [-1.032, -1.651, 23.309], [-9.531, -4.47, 23.29], [-8.119, -1.63, 23.317], [-6.705, 1.19, 23.306]]}}, {"contact_face": "(110)", "contact_strains_percent": [-0.2, -5.9], "area_angstrom2": 54.1, "formula": "As15In27P18Ru19Sc23", "electron_barrier_eV": -0.24, "hole_barrier_eV": 0.99, "interface_energy_J_per_m2": -1.06, "rough_electron_barriers_at_the_semiconductors_upper_and_lower_faces_from_the_field_in_its_middle_eV": [-0.38, -0.11], "k_mesh": [6, 4, 1], "largest_force_eV_per_angstrom": 0.107, "relaxation_settled": true, "thickest_mixed_layer_angstrom": 3.1, "contact_atoms": 42, "contact_atoms_over_3.6_angstrom_from_the_semiconductors": 17, "structure_from_the_learned_potential": {"lattice_angstrom": [[4.247, 4.248, 0.0], [-8.495, 4.248, 0.0], [-0.881, 3.643, 40.943]], "species": ["Sc", "Sc", "Ru", "Ru", "Ru", "Ru", "Sc", "Sc", "P", "P", "P", "P", "Ru", "Ru", "P", "Sc", "Sc", "In", "In", "In", "As", "As", "As", "In", "In", "In", "P", "P", "P", "In", "In", "In", "As", "As", "As", "In", "In", "In", "P", "P", "P", "In", "In", "In", "As", "As", "As", "In", "In", "In", "P", "P", "P", "In", "In", "In", "As", "As", "As", "In", "In", "In", "P", "P", "P", "In", "In", "In", "Sc", "As", "As", "Sc", "Ru", "Sc", "As", "Sc", "Sc", "P", "Ru", "Ru", "Ru", "Ru", "Sc", "Sc", "Sc", "Sc", "Sc", "Sc", "Sc", "Sc", "Ru", "Ru", "Ru", "Ru", "Sc", "Sc", "Sc", "Sc", "Ru", "Ru", "Ru", "Ru"], "cartesian_positions_angstrom": [[-5.132, 5.982, -16.95], [-7.239, 3.87, -16.921], [0.764, 2.232, -16.716], [-2.496, 5.496, -16.665], [-4.64, 3.37, -16.624], [2.87, 4.374, -16.583], [-1.972, 2.801, -16.524], [0.171, 4.89, -16.317], [-0.132, 1.152, -14.935], [-3.753, 4.709, -14.95], [1.961, 3.014, -14.927], [-1.671, 6.661, -14.885], [-4.037, 7.041, -14.616], [-3.841, 2.645, -13.956], [-1.416, 2.97, -13.921], [-6.225, 4.84, -13.776], [2.322, 4.84, -13.252], [-0.433, 4.851, -12.285], [-4.202, 7.038, -11.909], [-4.08, 3.894, -11.669], [2.069, 4.144, -10.678], [-6.516, 4.271, -10.663], [-1.972, 4.285, -10.257], [-2.131, 6.485, -8.896], [-6.405, 6.363, -8.977], [-2.087, 1.97, -8.968], [-4.247, 2.124, -7.501], [-4.247, 6.372, -7.501], [0.0, 2.124, -7.501], [-4.247, 4.248, -6.048], [0.0, 0.0, -6.048], [0.0, 4.248, -6.048], [-6.371, 4.248, -4.501], [2.124, 4.248, -4.501], [-2.124, 4.248, -4.501], [-2.124, 6.372, -2.952], [-6.371, 6.372, -2.952], [-2.124, 2.124, -2.952], [-4.247, 2.124, -1.5], [-4.247, 6.372, -1.5], [0.0, 2.124, -1.5], [-4.247, 4.248, -0.047], [0.0, 0.0, -0.047], [0.0, 4.248, -0.047], [-6.371, 4.248, 1.5], [2.124, 4.248, 1.5], [-2.124, 4.248, 1.5], [-2.124, 6.372, 3.048], [-6.371, 6.372, 3.048], [-2.124, 2.124, 3.048], [-4.247, 2.124, 4.501], [-4.247, 6.372, 4.501], [0.0, 2.124, 4.501], [-4.247, 4.248, 5.954], [0.0, 0.0, 5.954], [0.0, 4.248, 5.954], [-6.371, 4.248, 7.501], [2.124, 4.248, 7.501], [-2.124, 4.248, 7.501], [-2.186, 6.384, 9.05], [-6.351, 6.362, 9.002], [-2.058, 2.121, 9.028], [0.011, 6.304, 10.388], [0.095, 2.289, 10.56], [-4.346, 6.48, 10.623], [-4.04, 4.158, 11.748], [0.154, 4.483, 12.168], [-0.495, 0.354, 12.202], [-6.425, 6.315, 12.506], [-6.433, 3.675, 12.888], [-2.221, 3.83, 13.593], [-1.871, 1.188, 14.804], [-7.611, 4.926, 14.832], [-2.664, 6.271, 14.937], [-5.466, 6.928, 14.992], [-4.767, 4.213, 15.015], [0.163, 3.281, 15.037], [-0.132, 5.9, 15.478], [-5.954, 3.214, 17.16], [1.382, 4.369, 17.17], [-0.669, 2.135, 17.208], [-3.895, 5.404, 17.253], [-4.386, 8.047, 17.267], [-6.559, 5.88, 17.317], [-3.277, 2.777, 17.469], [-1.263, 4.821, 17.501], [-1.735, 1.102, 19.587], [-4.96, 4.328, 19.635], [0.396, 3.235, 19.597], [-2.832, 6.464, 19.636], [-5.466, 6.962, 19.559], [-0.166, 5.922, 19.609], [-7.581, 4.826, 19.584], [-2.292, 3.791, 19.671], [-3.388, 2.774, 21.881], [-6.483, 5.87, 21.886], [-1.27, 4.889, 21.874], [-4.374, 7.988, 21.862], [1.423, 4.32, 21.843], [-5.996, 3.257, 22.072], [-0.679, 2.18, 21.839], [-3.894, 5.37, 22.074]]}, "structure_relaxed_in_r2scan": {"lattice_angstrom": [[4.247, 4.248, 0.0], [-8.495, 4.248, 0.0], [-0.907, 3.606, 41.0]], "species": ["Sc", "Sc", "Ru", "Ru", "Ru", "Ru", "Sc", "Sc", "P", "P", "P", "P", "Ru", "Ru", "P", "Sc", "Sc", "In", "In", "In", "As", "As", "As", "In", "In", "In", "P", "P", "P", "In", "In", "In", "As", "As", "As", "In", "In", "In", "P", "P", "P", "In", "In", "In", "As", "As", "As", "In", "In", "In", "P", "P", "P", "In", "In", "In", "As", "As", "As", "In", "In", "In", "P", "P", "P", "In", "In", "In", "Sc", "As", "As", "Sc", "Ru", "Sc", "As", "Sc", "Sc", "P", "Ru", "Ru", "Ru", "Ru", "Sc", "Sc", "Sc", "Sc", "Sc", "Sc", "Sc", "Sc", "Ru", "Ru", "Ru", "Ru", "Sc", "Sc", "Sc", "Sc", "Ru", "Ru", "Ru", "Ru"], "cartesian_positions_angstrom": [[-5.125, 6.04, -16.966], [-7.237, 3.933, -16.961], [0.73, 2.299, -16.695], [-2.481, 5.561, -16.652], [-4.648, 3.434, -16.654], [2.832, 4.417, -16.648], [-2.012, 2.849, -16.613], [0.141, 4.954, -16.213], [-0.131, 1.088, -15.004], [-3.764, 4.772, -14.969], [1.993, 3.078, -14.949], [-1.679, 6.786, -14.884], [-4.049, 7.22, -14.635], [-3.799, 2.676, -13.979], [-1.408, 3.0, -14.002], [-6.091, 4.939, -13.823], [2.32, 4.882, -13.25], [-0.436, 4.893, -12.331], [-4.22, 7.044, -11.905], [-4.108, 4.054, -11.702], [2.027, 4.136, -10.691], [-6.548, 4.18, -10.599], [-1.96, 4.235, -10.291], [-2.124, 6.416, -8.903], [-6.413, 6.319, -9.008], [-2.086, 1.957, -8.988], [-4.247, 2.124, -7.501], [-4.247, 6.372, -7.501], [0.0, 2.124, -7.501], [-4.247, 4.248, -6.048], [0.0, 0.0, -6.048], [0.0, 4.248, -6.048], [-6.371, 4.248, -4.501], [2.124, 4.248, -4.501], [-2.124, 4.248, -4.501], [-2.124, 6.372, -2.952], [-6.371, 6.372, -2.952], [-2.124, 2.124, -2.952], [-4.247, 2.124, -1.5], [-4.247, 6.372, -1.5], [0.0, 2.124, -1.5], [-4.247, 4.248, -0.047], [0.0, 0.0, -0.047], [0.0, 4.248, -0.047], [-6.371, 4.248, 1.5], [2.124, 4.248, 1.5], [-2.124, 4.248, 1.5], [-2.124, 6.372, 3.048], [-6.371, 6.372, 3.048], [-2.124, 2.124, 3.048], [-4.247, 2.124, 4.501], [-4.247, 6.372, 4.501], [0.0, 2.124, 4.501], [-4.247, 4.248, 5.954], [0.0, 0.0, 5.954], [0.0, 4.248, 5.954], [-6.371, 4.248, 7.501], [2.124, 4.248, 7.501], [-2.124, 4.248, 7.501], [-2.17, 6.381, 9.07], [-6.335, 6.36, 9.012], [-2.038, 2.121, 9.051], [0.024, 6.297, 10.402], [0.112, 2.335, 10.549], [-4.309, 6.514, 10.61], [-4.009, 4.188, 11.71], [0.178, 4.519, 12.242], [-0.454, 0.45, 12.268], [-6.353, 6.388, 12.42], [-6.404, 3.74, 12.911], [-2.226, 3.81, 13.582], [-1.86, 1.149, 14.852], [-7.591, 4.958, 14.852], [-2.646, 6.265, 14.939], [-5.482, 6.817, 14.948], [-4.708, 4.165, 15.001], [0.148, 3.275, 15.031], [-0.115, 5.865, 15.479], [-5.986, 3.22, 17.2], [1.34, 4.373, 17.218], [-0.708, 2.136, 17.204], [-3.912, 5.4, 17.245], [-4.418, 8.042, 17.27], [-6.578, 5.881, 17.325], [-3.317, 2.78, 17.504], [-1.295, 4.824, 17.517], [-1.769, 1.11, 19.594], [-4.986, 4.341, 19.639], [0.359, 3.238, 19.614], [-2.87, 6.474, 19.633], [-5.509, 6.981, 19.564], [-0.199, 5.925, 19.625], [-7.615, 4.837, 19.591], [-2.316, 3.795, 19.692], [-3.419, 2.769, 21.889], [-6.512, 5.886, 21.893], [-1.301, 4.896, 21.885], [-4.407, 8.001, 21.872], [1.408, 4.327, 21.868], [-6.024, 3.267, 22.088], [-0.717, 2.2, 21.868], [-3.927, 5.37, 22.09]]}}, {"contact_face": "(100)", "contact_strains_percent": [5.2, 5.2], "area_angstrom2": 90.2, "formula": "As24In45P27Ru32Sc42", "electron_barrier_eV": -0.19, "hole_barrier_eV": 0.94, "interface_energy_J_per_m2": -1.09, "rough_electron_barriers_at_the_semiconductors_upper_and_lower_faces_from_the_field_in_its_middle_eV": [0.03, -0.42], "k_mesh": [4, 4, 1], "largest_force_eV_per_angstrom": 0.085, "relaxation_settled": true, "thickest_mixed_layer_angstrom": 1.8, "contact_atoms": 74, "contact_atoms_over_3.6_angstrom_from_the_semiconductors": 43, "structure_from_the_learned_potential": {"lattice_angstrom": [[-8.495, 4.248, 0.0], [-4.247, -8.496, 0.0], [3.388, -3.656, 42.346]], "species": ["Sc", "Sc", "Sc", "Sc", "Sc", "Sc", "Sc", "Sc", "Ru", "Ru", "Ru", "Ru", "Ru", "Ru", "Ru", "Ru", "Sc", "Sc", "Sc", "Sc", "Sc", "Sc", "Sc", "Sc", "P", "P", "P", "P", "P", "P", "In", "Sc", "In", "In", "In", "In", "As", "As", "As", "As", "As", "In", "In", "In", "In", "In", "P", "P", "P", "P", "P", "In", "In", "In", "In", "In", "As", "As", "As", "As", "As", "In", "In", "In", "In", "In", "P", "P", "P", "P", "P", "In", "In", "In", "In", "In", "As", "As", "As", "As", "As", "In", "In", "In", "In", "In", "P", "P", "P", "P", "P", "In", "In", "In", "In", "In", "As", "As", "As", "As", "As", "In", "In", "In", "In", "In", "P", "P", "P", "P", "P", "In", "In", "Sc", "In", "In", "In", "As", "As", "As", "As", "P", "Sc", "Sc", "Sc", "Sc", "Sc", "Sc", "Sc", "Sc", "Ru", "Ru", "Ru", "Ru", "Ru", "Ru", "Ru", "Ru", "Sc", "Sc", "Sc", "Sc", "Sc", "Sc", "Sc", "Sc", "Ru", "Ru", "Ru", "Ru", "Ru", "Ru", "Ru", "Ru", "Sc", "Sc", "Sc", "Sc", "Sc", "Sc", "Sc", "Sc", "Ru", "Ru", "Ru", "Ru", "Ru", "Ru", "Ru", "Ru"], "cartesian_positions_angstrom": [[-5.784, -1.874, -18.236], [-7.897, -6.116, -18.166], [-8.983, -2.914, -18.153], [-12.149, -3.995, -18.137], [-4.707, -5.053, -18.113], [-6.854, 1.326, -18.138], [-2.57, -0.825, -18.105], [-10.029, 0.267, -18.056], [-4.672, 0.281, -16.566], [-10.018, -5.074, -16.539], [-6.885, -3.989, -16.528], [-7.935, -0.761, -16.471], [-5.758, -7.207, -16.468], [-11.115, -1.833, -16.44], [-3.625, -2.939, -16.433], [-8.932, 2.344, -16.393], [-5.729, -1.811, -15.298], [-12.104, -4.027, -15.046], [-9.029, -2.93, -15.045], [-7.951, -6.139, -15.044], [-6.692, 1.344, -15.023], [-4.736, -5.036, -14.985], [-2.554, -0.84, -14.98], [-10.037, 0.285, -14.862], [-6.916, -3.978, -14.09], [-5.834, -7.179, -14.011], [-7.72, -0.883, -13.994], [-11.094, -1.933, -13.895], [-3.83, -2.73, -13.759], [-8.727, 2.373, -13.705], [-4.189, 0.591, -12.559], [-6.138, -2.259, -12.356], [-8.576, -4.964, -12.156], [-3.948, -4.735, -12.022], [-4.461, -8.376, -11.992], [-8.438, 0.442, -11.908], [-6.194, -0.003, -10.598], [-6.339, -4.301, -10.597], [-10.659, -4.232, -10.613], [-2.364, 0.041, -10.548], [-10.502, 0.018, -10.373], [-6.369, 2.172, -8.957], [-10.592, -2.187, -8.929], [-6.374, -6.406, -8.924], [-6.376, -2.143, -8.926], [-2.146, -2.039, -8.927], [-8.495, -6.372, -7.501], [-8.495, -2.124, -7.501], [-4.247, -6.372, -7.501], [-4.247, -2.124, -7.501], [-8.495, 2.124, -7.501], [-8.495, -4.248, -6.048], [-8.495, 0.0, -6.048], [-4.247, -4.248, -6.048], [-4.247, 0.0, -6.048], [0.0, 0.0, -6.048], [-10.618, -4.248, -4.501], [-10.618, 0.0, -4.501], [-6.371, -4.248, -4.501], [-6.371, 0.0, -4.501], [-2.124, 0.0, -4.501], [-6.371, 2.124, -2.952], [-10.618, -2.124, -2.952], [-6.371, -6.372, -2.952], [-6.371, -2.124, -2.952], [-2.124, -2.124, -2.952], [-8.495, -6.372, -1.5], [-8.495, -2.124, -1.5], [-4.247, -6.372, -1.5], [-4.247, -2.124, -1.5], [-8.495, 2.124, -1.5], [-8.495, -4.248, -0.047], [-8.495, 0.0, -0.047], [-4.247, -4.248, -0.047], [-4.247, 0.0, -0.047], [0.0, 0.0, -0.047], [-10.618, -4.248, 1.5], [-10.618, 0.0, 1.5], [-6.371, -4.248, 1.5], [-6.371, 0.0, 1.5], [-2.124, 0.0, 1.5], [-6.371, 2.124, 3.048], [-10.618, -2.124, 3.048], [-6.371, -6.372, 3.048], [-6.371, -2.124, 3.048], [-2.124, -2.124, 3.048], [-8.495, -6.372, 4.501], [-8.495, -2.124, 4.501], [-4.247, -6.372, 4.501], [-4.247, -2.124, 4.501], [-8.495, 2.124, 4.501], [-8.495, -4.248, 5.954], [-8.495, 0.0, 5.954], [-4.247, -4.248, 5.954], [-4.247, 0.0, 5.954], [0.0, 0.0, 5.954], [-10.618, -4.248, 7.501], [-10.618, 0.0, 7.501], [-6.371, -4.248, 7.501], [-6.371, 0.0, 7.501], [-2.124, 0.0, 7.501], [-6.353, 2.154, 9.017], [-10.596, -2.09, 9.084], [-6.419, -6.369, 9.014], [-6.402, -2.151, 9.09], [-2.15, -2.163, 9.004], [-8.5, 2.189, 10.404], [-4.233, -2.536, 10.474], [-4.31, -6.215, 10.444], [-8.5, -1.661, 10.561], [-4.247, 1.978, 10.591], [-4.233, -0.351, 11.64], [-0.238, 0.089, 11.64], [-7.755, 0.416, 12.057], [-4.669, -4.449, 12.384], [-7.72, -5.4, 12.851], [-8.82, -2.603, 12.934], [-2.331, -0.014, 13.487], [-9.882, 0.726, 13.573], [-5.854, -1.35, 13.587], [-11.674, -3.202, 13.701], [-6.546, 1.934, 13.876], [-8.715, 2.994, 14.806], [-3.48, -2.323, 14.825], [-5.492, -6.457, 14.907], [-4.498, 0.827, 14.94], [-6.61, -3.494, 14.966], [-9.738, -4.492, 15.047], [-10.876, -1.188, 15.093], [-7.745, -0.212, 15.108], [-2.355, -0.203, 16.27], [-5.557, -1.28, 16.341], [-11.931, -3.402, 16.368], [-9.835, 0.911, 16.382], [-7.644, -5.552, 16.395], [-6.622, 1.907, 16.405], [-4.498, -4.42, 16.408], [-8.728, -2.343, 16.435], [-8.76, 2.985, 17.965], [-3.43, -2.309, 17.973], [-5.56, -6.598, 18.007], [-4.486, 0.84, 18.019], [-6.618, -3.384, 18.057], [-9.811, -4.456, 18.079], [-7.678, -0.203, 18.099], [-10.866, -1.267, 18.082], [-5.553, -1.276, 19.532], [-2.374, -0.21, 19.488], [-7.681, -5.522, 19.549], [-4.504, -4.457, 19.54], [-9.812, 0.863, 19.517], [-6.622, 1.918, 19.529], [-11.94, -3.4, 19.516], [-8.742, -2.336, 19.575], [-3.442, -2.334, 21.097], [-8.754, 2.974, 21.085], [-5.568, -6.582, 21.105], [-10.876, -1.268, 21.104], [-7.686, -0.206, 21.154], [-4.502, 0.853, 21.114], [-9.809, -4.461, 21.146], [-6.624, -3.398, 21.158], [-5.569, -1.277, 22.734], [-2.388, -0.214, 22.662], [-7.694, -5.522, 22.728], [-4.517, -4.453, 22.717], [-9.816, 0.852, 22.679], [-6.631, 1.909, 22.725], [-11.944, -3.405, 22.695], [-8.744, -2.34, 22.732]]}, "structure_relaxed_in_r2scan": {"lattice_angstrom": [[-8.495, 4.248, 0.0], [-4.247, -8.496, 0.0], [3.408, -3.652, 42.299]], "species": ["Sc", "Sc", "Sc", "Sc", "Sc", "Sc", "Sc", "Sc", "Ru", "Ru", "Ru", "Ru", "Ru", "Ru", "Ru", "Ru", "Sc", "Sc", "Sc", "Sc", "Sc", "Sc", "Sc", "Sc", "P", "P", "P", "P", "P", "P", "In", "Sc", "In", "In", "In", "In", "As", "As", "As", "As", "As", "In", "In", "In", "In", "In", "P", "P", "P", "P", "P", "In", "In", "In", "In", "In", "As", "As", "As", "As", "As", "In", "In", "In", "In", "In", "P", "P", "P", "P", "P", "In", "In", "In", "In", "In", "As", "As", "As", "As", "As", "In", "In", "In", "In", "In", "P", "P", "P", "P", "P", "In", "In", "In", "In", "In", "As", "As", "As", "As", "As", "In", "In", "In", "In", "In", "P", "P", "P", "P", "P", "In", "In", "Sc", "In", "In", "In", "As", "As", "As", "As", "P", "Sc", "Sc", "Sc", "Sc", "Sc", "Sc", "Sc", "Sc", "Ru", "Ru", "Ru", "Ru", "Ru", "Ru", "Ru", "Ru", "Sc", "Sc", "Sc", "Sc", "Sc", "Sc", "Sc", "Sc", "Ru", "Ru", "Ru", "Ru", "Ru", "Ru", "Ru", "Ru", "Sc", "Sc", "Sc", "Sc", "Sc", "Sc", "Sc", "Sc", "Ru", "Ru", "Ru", "Ru", "Ru", "Ru", "Ru", "Ru"], "cartesian_positions_angstrom": [[-5.792, -1.868, -18.232], [-7.915, -6.126, -18.17], [-8.996, -2.906, -18.157], [-12.159, -3.993, -18.139], [-4.728, -5.052, -18.132], [-6.862, 1.321, -18.144], [-2.576, -0.823, -18.101], [-10.045, 0.259, -18.071], [-4.681, 0.292, -16.553], [-10.035, -5.069, -16.536], [-6.913, -3.998, -16.54], [-7.957, -0.77, -16.476], [-5.798, -7.197, -16.462], [-11.128, -1.843, -16.449], [-3.637, -2.934, -16.429], [-8.938, 2.342, -16.385], [-5.754, -1.809, -15.316], [-12.112, -4.015, -15.074], [-9.062, -2.932, -15.056], [-7.98, -6.135, -15.051], [-6.716, 1.33, -15.044], [-4.757, -5.044, -15.031], [-2.564, -0.831, -14.983], [-10.065, 0.255, -14.883], [-6.924, -3.969, -14.095], [-5.858, -7.154, -13.97], [-7.736, -0.901, -13.975], [-11.12, -1.962, -13.805], [-3.866, -2.713, -13.746], [-8.753, 2.376, -13.718], [-4.22, 0.559, -12.623], [-6.151, -2.256, -12.386], [-8.554, -4.996, -12.173], [-3.903, -4.662, -12.018], [-4.452, -8.38, -12.025], [-8.405, 0.469, -11.925], [-6.174, 0.006, -10.578], [-6.325, -4.308, -10.583], [-10.641, -4.237, -10.628], [-2.368, 0.027, -10.568], [-10.464, 0.014, -10.366], [-6.373, 2.175, -8.972], [-10.59, -2.2, -8.949], [-6.368, -6.43, -8.944], [-6.37, -2.141, -8.944], [-2.142, -2.033, -8.947], [-8.495, -6.372, -7.501], [-8.495, -2.124, -7.501], [-4.247, -6.372, -7.501], [-4.247, -2.124, -7.501], [-8.495, 2.124, -7.501], [-8.495, -4.248, -6.048], [-8.495, 0.0, -6.048], [-4.247, -4.248, -6.048], [-4.247, 0.0, -6.048], [0.0, 0.0, -6.048], [-10.618, -4.248, -4.501], [-10.618, 0.0, -4.501], [-6.371, -4.248, -4.501], [-6.371, 0.0, -4.501], [-2.124, 0.0, -4.501], [-6.371, 2.124, -2.952], [-10.618, -2.124, -2.952], [-6.371, -6.372, -2.952], [-6.371, -2.124, -2.952], [-2.124, -2.124, -2.952], [-8.495, -6.372, -1.5], [-8.495, -2.124, -1.5], [-4.247, -6.372, -1.5], [-4.247, -2.124, -1.5], [-8.495, 2.124, -1.5], [-8.495, -4.248, -0.047], [-8.495, 0.0, -0.047], [-4.247, -4.248, -0.047], [-4.247, 0.0, -0.047], [0.0, 0.0, -0.047], [-10.618, -4.248, 1.5], [-10.618, 0.0, 1.5], [-6.371, -4.248, 1.5], [-6.371, 0.0, 1.5], [-2.124, 0.0, 1.5], [-6.371, 2.124, 3.048], [-10.618, -2.124, 3.048], [-6.371, -6.372, 3.048], [-6.371, -2.124, 3.048], [-2.124, -2.124, 3.048], [-8.495, -6.372, 4.501], [-8.495, -2.124, 4.501], [-4.247, -6.372, 4.501], [-4.247, -2.124, 4.501], [-8.495, 2.124, 4.501], [-8.495, -4.248, 5.954], [-8.495, 0.0, 5.954], [-4.247, -4.248, 5.954], [-4.247, 0.0, 5.954], [0.0, 0.0, 5.954], [-10.618, -4.248, 7.501], [-10.618, 0.0, 7.501], [-6.371, -4.248, 7.501], [-6.371, 0.0, 7.501], [-2.124, 0.0, 7.501], [-6.347, 2.152, 9.04], [-10.601, -2.085, 9.114], [-6.432, -6.373, 9.034], [-6.397, -2.158, 9.118], [-2.156, -2.16, 9.015], [-8.508, 2.218, 10.406], [-4.223, -2.544, 10.476], [-4.322, -6.194, 10.451], [-8.491, -1.645, 10.563], [-4.253, 1.971, 10.604], [-4.251, -0.359, 11.652], [-0.273, 0.114, 11.659], [-7.765, 0.459, 12.069], [-4.654, -4.442, 12.44], [-7.696, -5.402, 12.854], [-8.758, -2.566, 12.959], [-2.354, -0.03, 13.504], [-9.878, 0.736, 13.6], [-5.886, -1.398, 13.547], [-11.66, -3.21, 13.684], [-6.537, 1.927, 13.864], [-8.696, 2.979, 14.835], [-3.496, -2.337, 14.858], [-5.483, -6.471, 14.925], [-4.504, 0.834, 14.972], [-6.614, -3.512, 14.96], [-9.729, -4.49, 15.035], [-10.876, -1.206, 15.079], [-7.73, -0.216, 15.129], [-2.353, -0.21, 16.306], [-5.563, -1.294, 16.355], [-11.922, -3.406, 16.382], [-9.84, 0.9, 16.385], [-7.647, -5.563, 16.41], [-6.613, 1.904, 16.436], [-4.5, -4.424, 16.417], [-8.733, -2.361, 16.443], [-8.751, 2.979, 17.994], [-3.434, -2.311, 18.0], [-5.556, -6.604, 18.022], [-4.49, 0.833, 18.049], [-6.623, -3.396, 18.061], [-9.807, -4.458, 18.082], [-7.676, -0.208, 18.111], [-10.859, -1.272, 18.084], [-5.556, -1.281, 19.52], [-2.376, -0.212, 19.478], [-7.685, -5.524, 19.537], [-4.504, -4.461, 19.53], [-9.81, 0.864, 19.5], [-6.614, 1.921, 19.518], [-11.935, -3.395, 19.504], [-8.739, -2.334, 19.562], [-3.447, -2.336, 21.082], [-8.747, 2.976, 21.072], [-5.563, -6.574, 21.08], [-10.868, -1.264, 21.086], [-7.678, -0.218, 21.141], [-4.508, 0.843, 21.106], [-9.808, -4.456, 21.123], [-6.619, -3.389, 21.137], [-5.56, -1.272, 22.726], [-2.38, -0.204, 22.647], [-7.687, -5.52, 22.722], [-4.511, -4.449, 22.712], [-9.808, 0.854, 22.661], [-6.63, 1.906, 22.718], [-11.942, -3.393, 22.699], [-8.739, -2.339, 22.732]]}}, {"contact_face": "(110)", "contact_strains_percent": [5.2, -0.9], "area_angstrom2": 90.2, "formula": "As25In45P28Ru28Sc35", "electron_barrier_eV": -0.05, "hole_barrier_eV": 0.8, "interface_energy_J_per_m2": -0.53, "rough_electron_barriers_at_the_semiconductors_upper_and_lower_faces_from_the_field_in_its_middle_eV": [-0.25, 0.15], "k_mesh": [4, 4, 1], "largest_force_eV_per_angstrom": 0.107, "relaxation_settled": true, "thickest_mixed_layer_angstrom": 2.2, "contact_atoms": 63, "contact_atoms_over_3.6_angstrom_from_the_semiconductors": 24, "structure_from_the_learned_potential": {"lattice_angstrom": [[-8.495, 4.248, 0.0], [-4.247, -8.496, 0.0], [-4.047, 2.285, 40.389]], "species": ["Sc", "Sc", "Sc", "Sc", "Sc", "Ru", "Ru", "Ru", "Sc", "Ru", "Ru", "Ru", "P", "P", "Sc", "P", "Sc", "Sc", "P", "Ru", "Sc", "P", "Ru", "Sc", "Sc", "P", "P", "In", "In", "In", "In", "In", "As", "As", "As", "As", "As", "In", "In", "In", "In", "In", "P", "P", "P", "P", "P", "In", "In", "In", "In", "In", "As", "As", "As", "As", "As", "In", "In", "In", "In", "In", "P", "P", "P", "P", "P", "In", "In", "In", "In", "In", "As", "As", "As", "As", "As", "In", "In", "In", "In", "In", "P", "P", "P", "P", "P", "In", "In", "In", "In", "In", "As", "As", "As", "As", "As", "In", "In", "In", "In", "In", "P", "P", "P", "P", "P", "In", "In", "In", "In", "In", "Sc", "P", "Ru", "As", "As", "As", "Sc", "As", "Sc", "Sc", "Sc", "Ru", "As", "Ru", "Ru", "Ru", "Ru", "Sc", "Sc", "Ru", "Sc", "Sc", "Sc", "Ru", "Sc", "Sc", "Sc", "Sc", "Sc", "Sc", "Sc", "Ru", "Ru", "Ru", "Ru", "Ru", "Ru", "Sc", "Sc", "Sc", "Sc", "Sc", "Sc", "Ru", "Ru", "Ru", "Ru", "Ru", "Ru"], "cartesian_positions_angstrom": [[-9.819, 1.752, -17.37], [-12.529, -4.08, -17.268], [-11.131, -1.23, -17.266], [-6.903, -3.388, -17.151], [-8.27, -6.15, -17.155], [-8.461, -0.678, -16.976], [-5.452, -5.823, -17.12], [-6.968, 2.049, -17.156], [-5.572, -0.445, -16.959], [-2.714, -0.148, -16.961], [-9.704, -3.688, -16.939], [-4.082, -2.988, -16.946], [-7.623, 0.807, -15.451], [-11.357, -3.01, -15.152], [-5.75, -7.404, -15.01], [-1.888, -3.789, -15.21], [-4.4, -4.741, -14.927], [-8.842, -2.221, -14.87], [-5.913, -2.592, -14.885], [-9.072, 2.632, -14.895], [-5.994, 3.077, -14.81], [-4.096, 1.023, -14.8], [-7.357, -4.927, -14.724], [-3.336, -1.609, -14.738], [-6.128, -0.269, -13.516], [-7.782, 1.618, -13.298], [-5.74, -5.81, -13.026], [-0.237, -0.025, -12.407], [-8.382, -4.063, -12.309], [-8.643, -0.679, -12.004], [-4.371, -3.851, -11.908], [-3.879, -0.747, -11.73], [-10.679, -4.228, -10.826], [-6.288, -0.021, -10.612], [-2.175, -4.295, -10.476], [-6.525, -4.063, -10.385], [-1.894, -0.006, -10.312], [-6.376, 2.206, -9.083], [-10.641, -2.242, -9.004], [-6.376, -6.262, -8.939], [-6.38, -1.995, -8.873], [-2.093, -2.188, -8.884], [-8.495, -6.372, -7.501], [-8.495, -2.124, -7.501], [-4.247, -6.372, -7.501], [-4.247, -2.124, -7.501], [-8.495, 2.124, -7.501], [-8.495, -4.248, -6.048], [-8.495, 0.0, -6.048], [-4.247, -4.248, -6.048], [-4.247, 0.0, -6.048], [0.0, 0.0, -6.048], [-10.618, -4.248, -4.501], [-10.618, 0.0, -4.501], [-6.371, -4.248, -4.501], [-6.371, 0.0, -4.501], [-2.124, 0.0, -4.501], [-6.371, 2.124, -2.952], [-10.618, -2.124, -2.952], [-6.371, -6.372, -2.952], [-6.371, -2.124, -2.952], [-2.124, -2.124, -2.952], [-8.495, -6.372, -1.5], [-8.495, -2.124, -1.5], [-4.247, -6.372, -1.5], [-4.247, -2.124, -1.5], [-8.495, 2.124, -1.5], [-8.495, -4.248, -0.047], [-8.495, 0.0, -0.047], [-4.247, -4.248, -0.047], [-4.247, 0.0, -0.047], [0.0, 0.0, -0.047], [-10.618, -4.248, 1.5], [-10.618, 0.0, 1.5], [-6.371, -4.248, 1.5], [-6.371, 0.0, 1.5], [-2.124, 0.0, 1.5], [-6.371, 2.124, 3.048], [-10.618, -2.124, 3.048], [-6.371, -6.372, 3.048], [-6.371, -2.124, 3.048], [-2.124, -2.124, 3.048], [-8.495, -6.372, 4.501], [-8.495, -2.124, 4.501], [-4.247, -6.372, 4.501], [-4.247, -2.124, 4.501], [-8.495, 2.124, 4.501], [-8.495, -4.248, 5.954], [-8.495, 0.0, 5.954], [-4.247, -4.248, 5.954], [-4.247, 0.0, 5.954], [0.0, 0.0, 5.954], [-10.618, -4.248, 7.501], [-10.618, 0.0, 7.501], [-6.371, -4.248, 7.501], [-6.371, 0.0, 7.501], [-2.124, 0.0, 7.501], [-6.49, 2.112, 9.058], [-10.643, -2.14, 9.034], [-6.337, -6.369, 8.981], [-6.295, -2.095, 9.052], [-2.158, -2.124, 9.039], [-8.46, -2.178, 10.432], [-8.514, -6.229, 10.391], [-4.275, -6.508, 10.488], [-4.207, -1.977, 10.662], [-8.605, 1.981, 10.62], [-8.004, -4.213, 11.876], [-4.688, -4.613, 12.23], [-3.413, 0.453, 11.871], [-9.092, -0.266, 11.963], [-0.1, -0.075, 12.041], [-2.529, -2.267, 12.582], [-4.217, -2.94, 14.506], [-2.022, 0.038, 14.188], [-6.123, 1.962, 14.297], [-9.656, -3.504, 14.426], [-7.696, -0.766, 14.379], [-5.019, -0.436, 14.373], [-4.582, -6.587, 14.449], [-10.723, -0.71, 14.489], [-7.701, -6.091, 14.42], [-6.772, -3.235, 14.448], [-7.619, 3.858, 14.517], [-9.527, 2.091, 14.817], [-4.546, 1.104, 16.461], [-11.624, -2.49, 16.506], [-7.464, -4.546, 16.55], [-5.97, -1.737, 16.507], [-7.446, 0.846, 16.598], [-4.617, -4.312, 16.691], [-10.253, 0.463, 16.678], [-8.835, -2.027, 16.721], [-10.236, -4.934, 16.732], [-3.176, -1.388, 16.683], [-8.919, 3.32, 16.752], [-6.001, -7.082, 16.786], [-9.564, 1.822, 18.941], [-5.352, -0.298, 18.788], [-10.952, -1.033, 18.905], [-6.707, -3.134, 18.825], [-12.335, -3.845, 18.926], [-8.143, -5.976, 18.839], [-2.499, 0.034, 18.85], [-6.749, 2.17, 18.834], [-3.906, -2.81, 18.808], [-8.142, -0.632, 18.811], [-5.288, -5.628, 18.835], [-9.533, -3.486, 18.837], [-7.516, 0.785, 21.096], [-3.197, -1.377, 21.009], [-8.824, -2.08, 21.056], [-4.571, -4.222, 21.043], [-10.252, -4.941, 21.056], [-5.955, -7.024, 21.01], [-8.876, 3.224, 21.157], [-4.596, 1.124, 20.964], [-10.279, 0.417, 21.173], [-6.037, -1.735, 21.005], [-11.657, -2.445, 21.089], [-7.401, -4.577, 21.028]]}, "structure_relaxed_in_r2scan": {"lattice_angstrom": [[-8.495, 4.248, 0.0], [-4.247, -8.496, 0.0], [-4.047, 2.304, 40.418]], "species": ["Sc", "Sc", "Sc", "Sc", "Sc", "Ru", "Ru", "Ru", "Sc", "Ru", "Ru", "Ru", "P", "P", "Sc", "P", "Sc", "Sc", "P", "Ru", "Sc", "P", "Ru", "Sc", "Sc", "P", "P", "In", "In", "In", "In", "In", "As", "As", "As", "As", "As", "In", "In", "In", "In", "In", "P", "P", "P", "P", "P", "In", "In", "In", "In", "In", "As", "As", "As", "As", "As", "In", "In", "In", "In", "In", "P", "P", "P", "P", "P", "In", "In", "In", "In", "In", "As", "As", "As", "As", "As", "In", "In", "In", "In", "In", "P", "P", "P", "P", "P", "In", "In", "In", "In", "In", "As", "As", "As", "As", "As", "In", "In", "In", "In", "In", "P", "P", "P", "P", "P", "In", "In", "In", "In", "In", "Sc", "P", "Ru", "As", "As", "As", "Sc", "As", "Sc", "Sc", "Sc", "Ru", "As", "Ru", "Ru", "Ru", "Ru", "Sc", "Sc", "Ru", "Sc", "Sc", "Sc", "Ru", "Sc", "Sc", "Sc", "Sc", "Sc", "Sc", "Sc", "Ru", "Ru", "Ru", "Ru", "Ru", "Ru", "Sc", "Sc", "Sc", "Sc", "Sc", "Sc", "Ru", "Ru", "Ru", "Ru", "Ru", "Ru"], "cartesian_positions_angstrom": [[-9.818, 1.725, -17.366], [-12.523, -4.11, -17.288], [-11.094, -1.249, -17.283], [-6.896, -3.419, -17.174], [-8.266, -6.176, -17.175], [-8.443, -0.713, -17.012], [-5.452, -5.857, -17.138], [-6.958, 2.031, -17.167], [-5.559, -0.472, -16.992], [-2.716, -0.16, -16.984], [-9.702, -3.698, -16.998], [-4.074, -3.021, -16.943], [-7.66, 0.81, -15.475], [-11.346, -3.01, -15.186], [-5.78, -7.428, -15.005], [-1.898, -3.785, -15.18], [-4.349, -4.798, -14.904], [-8.831, -2.214, -14.864], [-5.906, -2.681, -14.879], [-9.101, 2.625, -14.903], [-5.977, 3.085, -14.817], [-4.131, 1.003, -14.811], [-7.307, -4.932, -14.74], [-3.361, -1.633, -14.649], [-6.152, -0.28, -13.49], [-7.724, 1.668, -13.302], [-5.69, -5.854, -13.016], [-0.28, -0.023, -12.417], [-8.372, -4.146, -12.314], [-8.676, -0.667, -12.033], [-4.371, -3.831, -11.965], [-3.86, -0.701, -11.74], [-10.692, -4.234, -10.828], [-6.296, -0.009, -10.626], [-2.184, -4.284, -10.482], [-6.502, -4.064, -10.401], [-1.896, 0.008, -10.287], [-6.38, 2.207, -9.091], [-10.646, -2.239, -9.018], [-6.376, -6.249, -8.937], [-6.378, -1.998, -8.887], [-2.093, -2.183, -8.89], [-8.495, -6.372, -7.501], [-8.495, -2.124, -7.501], [-4.247, -6.372, -7.501], [-4.247, -2.124, -7.501], [-8.495, 2.124, -7.501], [-8.495, -4.248, -6.048], [-8.495, 0.0, -6.048], [-4.247, -4.248, -6.048], [-4.247, 0.0, -6.048], [0.0, 0.0, -6.048], [-10.618, -4.248, -4.501], [-10.618, 0.0, -4.501], [-6.371, -4.248, -4.501], [-6.371, 0.0, -4.501], [-2.124, 0.0, -4.501], [-6.371, 2.124, -2.952], [-10.618, -2.124, -2.952], [-6.371, -6.372, -2.952], [-6.371, -2.124, -2.952], [-2.124, -2.124, -2.952], [-8.495, -6.372, -1.5], [-8.495, -2.124, -1.5], [-4.247, -6.372, -1.5], [-4.247, -2.124, -1.5], [-8.495, 2.124, -1.5], [-8.495, -4.248, -0.047], [-8.495, 0.0, -0.047], [-4.247, -4.248, -0.047], [-4.247, 0.0, -0.047], [0.0, 0.0, -0.047], [-10.618, -4.248, 1.5], [-10.618, 0.0, 1.5], [-6.371, -4.248, 1.5], [-6.371, 0.0, 1.5], [-2.124, 0.0, 1.5], [-6.371, 2.124, 3.048], [-10.618, -2.124, 3.048], [-6.371, -6.372, 3.048], [-6.371, -2.124, 3.048], [-2.124, -2.124, 3.048], [-8.495, -6.372, 4.501], [-8.495, -2.124, 4.501], [-4.247, -6.372, 4.501], [-4.247, -2.124, 4.501], [-8.495, 2.124, 4.501], [-8.495, -4.248, 5.954], [-8.495, 0.0, 5.954], [-4.247, -4.248, 5.954], [-4.247, 0.0, 5.954], [0.0, 0.0, 5.954], [-10.618, -4.248, 7.501], [-10.618, 0.0, 7.501], [-6.371, -4.248, 7.501], [-6.371, 0.0, 7.501], [-2.124, 0.0, 7.501], [-6.48, 2.108, 9.071], [-10.627, -2.14, 9.048], [-6.344, -6.37, 8.986], [-6.298, -2.094, 9.069], [-2.162, -2.125, 9.054], [-8.455, -2.183, 10.456], [-8.504, -6.249, 10.398], [-4.272, -6.496, 10.466], [-4.224, -1.976, 10.663], [-8.595, 1.977, 10.612], [-8.018, -4.246, 11.901], [-4.754, -4.63, 12.231], [-3.382, 0.433, 11.87], [-9.113, -0.255, 11.958], [-0.115, -0.064, 12.016], [-2.554, -2.275, 12.562], [-4.26, -2.929, 14.495], [-1.993, 0.079, 14.193], [-6.166, 1.964, 14.314], [-9.658, -3.486, 14.425], [-7.719, -0.754, 14.417], [-5.025, -0.417, 14.363], [-4.532, -6.574, 14.432], [-10.72, -0.677, 14.486], [-7.685, -6.114, 14.443], [-6.809, -3.247, 14.434], [-7.634, 3.885, 14.495], [-9.554, 2.116, 14.785], [-4.562, 1.111, 16.462], [-11.616, -2.475, 16.543], [-7.441, -4.565, 16.56], [-5.96, -1.734, 16.488], [-7.418, 0.837, 16.676], [-4.59, -4.315, 16.688], [-10.216, 0.487, 16.702], [-8.844, -2.034, 16.747], [-10.254, -4.916, 16.746], [-3.158, -1.387, 16.668], [-8.905, 3.314, 16.729], [-5.972, -7.082, 16.79], [-9.554, 1.84, 18.958], [-5.319, -0.3, 18.806], [-10.939, -1.015, 18.915], [-6.699, -3.141, 18.822], [-12.345, -3.837, 18.933], [-8.13, -5.983, 18.837], [-2.489, 0.043, 18.856], [-6.744, 2.175, 18.868], [-3.901, -2.802, 18.822], [-8.126, -0.634, 18.846], [-5.277, -5.615, 18.861], [-9.538, -3.483, 18.866], [-7.512, 0.788, 21.117], [-3.188, -1.366, 21.022], [-8.815, -2.093, 21.08], [-4.561, -4.213, 21.058], [-10.241, -4.944, 21.075], [-5.961, -7.014, 21.027], [-8.874, 3.239, 21.158], [-4.606, 1.121, 20.979], [-10.274, 0.417, 21.18], [-6.032, -1.724, 21.005], [-11.667, -2.437, 21.1], [-7.4, -4.569, 21.018]]}}], "notes_on_the_results": {"notes": ["in cells 1, 2, 3 and 4 the two interfaces together are rich in the semiconductor's anions, as the search could choose among a face's endings and add atoms; a real contact with fewer to draw on could have another barrier", "at electron barriers under 0.10 eV the Fermi level is inside r²SCAN's own conduction band, whose electrons may hold the barrier up", "in all of its cells the two crystals have mixed, so the interface isn't abrupt: the barrier there is that of the mixed layer found, and not of the contact's own crystal and face, and the interface energy includes the heat of that reaction, as far as this thin cell and short search let it go", "the search could add or remove atoms at the chemical potentials given, as if from a reservoir, and the interface energy includes what that gained; had the two crystals been their only source, with pure elements left over or the alloy's proportions shifted, the same cells would give −0.15 J/m², or less if those elements reacted in turn", "along (001) this ordered alloy is a stack of pure planes, and the search tried only three of each face's four endings, so which parent compound's layer meets the contact, and a surplus of up to a plane, may come from that limit or from only a slight preference"]}, "run_times": ["structure search with the learned potential PET-MAD, 5 runs (74 to 178 atoms): 426 to 896 s each on 16 vCPUs (AMD EPYC, Intel Xeon).", "r²SCAN relaxation in our DFT code, 4 runs (102 to 178 atoms): 112 to 430 s each on 16 vCPUs (AMD EPYC, Intel Xeon).", "r²SCAN single point in our DFT code (178 atoms): 537 s on 60 vCPUs (AMD EPYC).", "r²SCAN single point in our DFT code (102 atoms): 234 s on 16 vCPUs (AMD EPYC).", "r²SCAN single point in our DFT code, 2 runs (161 to 170 atoms): 227 to 355 s each on 60 vCPUs (AMD EPYC)."]}